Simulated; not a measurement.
{"formula": "MnCu4In", "space_group": "P6_3mc", "property": "surface energy and work function", "of": {"face": "(1 0 -1 1)", "terminations": ["half a plane of Cu, with 2 Cu at 0.30 Å and In at 0.86 Å beneath it as cut", "half a plane of Cu, with 2 Cu at 0.30 Å and Mn at 0.86 Å beneath it as cut"]}, "method": {"name": "r²SCAN on a slab", "program": "dft", "known_error": "In our r²SCAN tests on four faces of Fe and Ni, work functions were 0.25 to 1.0 eV too low, and Fe's mean surface energy matched measurement; other magnets' are untested."}, "notes": ["The slab was started in the crystal's magnetic order, and no other was tried at the face.", "The surface stress is rough: in our test on one face of a metal, it went from 0.8 to 1.9 N/m with the mesh and the thickness.", "The moments are sizes, for each element's outermost atoms, however deep those lie. Each is within a sphere whose radius is about 0.4 of its atom's shortest bond, so a change in that bond at the face changes the value by that alone.", "The cut leaves half of one plane on each side, and a face that ends in a whole plane can have very different values.", "The cut breaks 21.6 Cu–In (2.83 to 2.88 Å), 21.6 Mn–Cu (2.84 to 2.88 Å), 15.9 Cu–Cu (2.41 to 2.44 Å) and 6.8 Mn–In (3.00 Å) bonds per nm², for the two new faces together.", "The slab's two sides differ, so its energy and stress are their means, and any pair of numbers is in the order of the terminations.", "The slab is bare and stoichiometric. A learned potential (PET-OMat) chose its cut and starting positions, from which r²SCAN relaxed it, with its middle held. A reconstruction may have been missed, and no other thickness was tried.", "The remaining notes are on the crystal's structure and ground state.", "r²SCAN can give a metal moments that are too large, or that the real one lacks, and can choose the wrong order."], "structure": {"cell": {"a": 4.91, "c": 7.886}, "sites": [["Mn", "2b", "1/3", "2/3", 0], ["Cu", "2a", 0, 0, 0.0642], ["Cu", "6c", 0.1694, 0.8306, 0.3143], ["In", "2b", "1/3", "2/3", 0.6263]], "relaxed_in": "r²SCAN", "starting_structure": "a calculated one from the Materials Project", "slab": {"atoms": 72, "thickness_A": 11.2, "surface_cell": {"a": 9.29, "b": 9.82, "gamma": 105.3}}}, "values": {"mean_surface_energy_J_per_m2": 1.56, "work_function_eV": [4.37, 4.36], "mean_tensile_surface_stress_averaged_over_directions_N_per_m": 1.3, "outer_atoms_move_out_from_slab_middle_A": [{"Cu": -0.32}, {"Cu": -0.26}], "moment_within_spheres_of_topmost_atoms_μB": [{"Mn": 4.12}, {"Mn": 4.25}], "their_moment_within_spheres_in_the_crystal_μB": [{"Mn": 4.2}, {"Mn": 4.2}]}, "ground_state": {"method": "r²SCAN", "program": "dft", "energy_above_hull_meV_per_atom": 0, "magnetic_order": "ferromagnetic"}, "notes_on_the_results": {"notes": ["Another cut of this face gives 1.53 J/m², as the mean of its two sides."]}, "run_times": {"this_property": ["The learned potential PET-OMat, first guess at the structure, which DFT may not use (12 atoms): 6 s on 4 vCPUs (AMD EPYC).", "The learned potential PET-OMat, screening and relaxations of candidate slabs, 3 runs (at most 96 atoms): from 62 s (1 face) to 4.9 min (12 faces) on 16 vCPUs (AMD EPYC), summing to 8.0 min.", "r²SCAN relaxation in a fixed cell (36 atoms, 40 k-points, spin-polarised, cell with vacuum, 4 steps): 7 s on one H100 GPU.", "r²SCAN relaxation in a fixed cell (24 atoms, 64 k-points, spin-polarised, cell with vacuum, 4 steps): 2.0 min on 4 vCPUs (Intel Xeon 6975P-C).", "r²SCAN single point (36 atoms, 77 k-points, spin-polarised, cell with vacuum): 2.8 min on 16 vCPUs (AMD EPYC).", "r²SCAN single point, 2 runs (12 atoms, spin-polarised): 7 s (1,232 k-points) and 9 s (1,188 k-points) on one H100 GPU.", "r²SCAN single point, 2 runs (spin-polarised): 87 s (12 atoms, 1,089 k-points) and 2.0 min (24 atoms, 121 k-points, cell with vacuum) on 4 vCPUs.", "r²SCAN relaxation in a fixed cell, 3 runs (spin-polarised, cell with vacuum, 4 steps): from 37 s (24 atoms, 64 k-points) to 5.3 min (72 atoms, 16 k-points) on 16 vCPUs (AMD EPYC), summing to 8.4 min.", "r²SCAN single point, 4 runs (spin-polarised): from 51 s (24 atoms, 121 k-points, cell with vacuum) to 9.7 min (72 atoms, 36 k-points, cell with vacuum) on 16 vCPUs (AMD EPYC), summing to 18 min.", "Together these used 10 vCPU-hours and 23 s of an H100.", "These runs were for 5 cuts of its faces together."]}}